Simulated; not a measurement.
{"formula": "ScZnIn2", "space_group": "Cmcm", "property": "relaxed structure and formation energy", "method": {"name": "r²SCAN", "program": "dft", "known_error": "On alloys and other crystals with few anions or none in our tests, it missed measured formation enthalpies by 0.05 eV per atom and volumes by 1.5% on average. Its competing phases and elements may have used any of our builds. Put on one zero, their energies agreed within 0.13 meV per atom in nine of ten, but about one magnetic run in fifty ended in another state."}, "notes": ["The hull is built from a list of measured and predicted phases of these elements, in the same method. Most of those were relaxed by a learned potential and then loosely by DFT, which in a few left the potential's cell as it was.", "In our tests the cohesive energies of 22 transition metals missed by 0.4 eV per atom on average, and a compound carries its elements' errors in proportion.", "The states at the Fermi level are averaged over about 0.1 eV.", "The formation energy is relative to hcp Sc (ferromagnetic in r²SCAN, unlike the real metal; the moments lower that metal by about 40 meV per Sc atom), hcp Zn and tetragonal In."], "values": {"formation_energy_eV_per_atom": -0.325, "energy_above_hull_meV_per_atom": 65, "cohesive_energy_eV_per_atom": 2.9, "band_gap_eV": 0.0, "states_at_fermi_level_per_eV_per_atom": 0.31, "unenhanced_sommerfeld_coefficient_mJ_per_K2_per_mol_of_atoms": 0.73, "density_g_per_cm3": 6.9, "volume_Å3_per_atom": 20.46, "magnetic_order": "none", "dimensions_of_bonding": 3, "is_polar": false, "nearest_neighbours_Å": {"In–In": 3.0, "Sc–In": 3.0, "Zn–In": 3.02}, "neighbours": {"Sc": "8 In (2 at 3.00, 2 at 3.09 and 4 at 3.10 Å) and 4 Zn (2 at 3.05 and 2 at 3.12 Å) [anticuboctahedron]", "Zn": "8 In (2 at 3.02, 4 at 3.05 and 2 at 3.07 Å) and 4 Sc (2 at 3.05 and 2 at 3.12 Å) [anticuboctahedron]", "In": "4 In (1 at 3.00, 2 at 3.09 and 1 at 3.24 Å), 4 Sc (1 at 3.00, 1 at 3.09 and 2 at 3.10 Å) and 4 Zn (1 at 3.02, 2 at 3.05 and 1 at 3.07 Å) [anticuboctahedron]"}, "lowest_mixture_of_other_formulas": [{"formula": "ScIn3", "space_group": "Pm-3m", "share_of_atoms": 0.56, "formation_energy_eV_per_atom": -0.396, "structure_is_from": "the Materials Project"}, {"formula": "ScZnIn", "space_group": "P6_3mc", "share_of_atoms": 0.24, "formation_energy_eV_per_atom": -0.479, "structure_is_from": "OQMD"}, {"formula": "Sc3Zn17", "space_group": "Im-3", "share_of_atoms": 0.2, "formation_energy_eV_per_atom": -0.263, "structure_is_from": "the Materials Project"}], "energy_above_that_mixture_meV_per_atom": 64}, "structure": {"cell": {"a": 6.241, "b": 10.453, "c": 5.019}, "sites": [["Sc", "4c", 0, 0.1646, 0.25], ["Zn", "4c", 0, 0.6697, 0.25], ["In", "8g", 0.2401, 0.4134, 0.25]], "relaxed_in": "r²SCAN", "before_relaxation": {"source": "a calculated one from the Open Quantum Materials Database", "space_group": "Cmcm", "cell": {"a": 6.288, "b": 10.55, "c": 5.047}, "sites": [["Sc", "4c", 0, 0.1656, 0.25], ["Zn", "4c", 0, 0.669, 0.25], ["In", "8g", 0.2415, 0.4137, 0.25]]}}, "notes_on_the_results": {"notes": ["DFT reaches this structure both by itself and after a learned potential has taken the relaxation's first steps. No distortion of lower symmetry was looked for, except any that an order of spins or orbitals brings, so the crystal may be unstable against one.", "The crystal lies 65 meV per atom above another structure of this formula, one from Alexandria in space group P4/mmm. That structure has a formation energy of −0.390 eV per atom and 20.3 Å³ per atom, and is listed with 4 atoms in its primitive cell. On its own mesh of k-points, that structure's gap is zero in r²SCAN.", "No lower state came from starting with parallel or opposed spins."]}, "run_times": {"relaxation_and_ground_state": ["The learned potential PET-MAD, first guess at the structure, which DFT may not use (8 atoms): 13 s on 4 vCPUs (AMD EPYC).", "r²SCAN single point, 10 runs (8 atoms): from 7 s (192 k-points, light settings) to 32 s (192 k-points, spin-polarised, light settings) on 4 vCPUs (Intel Xeon), summing to 2.3 min.", "r²SCAN single point, 4 runs (16 atoms, spin-polarised, light settings): from 6 s (96 k-points) to 14 s (126 k-points) on 16 vCPUs, summing to 33 s.", "r²SCAN relaxation, 2 runs (8 atoms, 252 k-points): 8 s (8 steps) and 8 s (2 steps) on 16 vCPUs.", "r²SCAN relaxation (8 atoms, 90 k-points, 4 steps): 11 s on 4 vCPUs (Intel Xeon).", "r²SCAN single point with band energies (8 atoms, 256 k-points, bands at 218 k-points): 9 s on 16 vCPUs (AMD EPYC).", "Together these used 26 vCPU-minutes."]}}